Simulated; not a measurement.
{"formula": "Mn5Se8", "space_group": "P-3m1", "property": "plasma frequency and Fermi velocity", "method": {"name": "r²SCAN", "program": "The DFT code and BoltzTraP2 26.3.1", "known_error": "In our tests on 28 metals, its plasma frequencies missed the measured ones by 13% in the median and were mostly too high, most of all in the magnets Fe and FeSn, at 1.7 and 2.6 times the measured."}, "notes": ["BoltzTraP2 interpolated the bands from 1768 irreducible k-points. The sums over the Fermi surface are at 300 K, without spin–orbit coupling. The plasma frequency is Drude's, unscreened. All electrons are taken to have one mean free path λ, which isn't calculated. Correlations that make electrons heavier are left out.", "These are the figures of the magnetic order that is given, and can change much with that order.", "The remaining notes are on the crystal's structure and ground state.", "Without a U, r²SCAN can turn an insulating sulfide or selenide with moments into a metal, as r²SCAN did GaV₄S₈ in our tests, though most such metals had no gap in HSE06 either.", "r²SCAN can give a metal moments that are too large, or that the real one lacks, and can choose the wrong order.", "r²SCAN's large moments on Mn made several metals' volumes over 5% too large in our tests."], "caution": "The crystal's structure or ground state is in some doubt; see the notes after the results.", "values": {"plasma_frequency_eV": 2.18, "rms_fermi_velocity_1e5_m_per_s": 3.51, "resistivity_times_mean_free_path_1e-16_ohm_m2": 39.6, "lowest_plasma_frequency_eV": 2.06, "highest_plasma_frequency_eV": 2.23, "resistivity_times_mean_free_path_along_best_axis_1e-16_ohm_m2": 39.1, "resistivity_times_mean_free_path_along_worst_axis_1e-16_ohm_m2": 40.5, "spin_polarisation_of_current_percent": 100}, "structure": {"cell": {"a": 7.319, "c": 6.078}, "sites": [["Mn", "1a", 0, 0, 0], ["Mn", "1b", 0, 0, 0.5], ["Mn", "3e", 0.5, 0, 0], ["Se", "2d", "1/3", "2/3", 0.2194], ["Se", "6i", 0.1648, 0.8352, 0.7591]], "relaxed_in": "r²SCAN", "starting_structure": "a calculated one, made by putting other elements into a structure from the Materials Project or the Crystallography Open Database and relaxing it with the learned potential PET-OMat"}, "ground_state": {"method": "r²SCAN", "program": "dft", "energy_above_hull_meV_per_atom": 25, "magnetic_order": "ferromagnetic"}, "notes_on_the_results": {"notes": ["The plasma frequency is 2.23 eV in the ab plane and 2.06 along c, with a root mean square of 2.18.", "The resistivity times λ is 39.1 × 10⁻¹⁶ Ω m² in the ab plane and 40.5 along c, with a harmonic mean of 39.6.", "The mean plasma frequency is 2.18 eV for the majority spin and 0.04 eV for the minority spin, which add in squares. In these sums the two spins have 0.32 and 0.00 states per eV and atom. With one relaxation time, the current's spin polarisation is 100%, in favour of the majority spin.", "The remaining notes are on the crystal's structure and ground state.", "Another structure of this formula, one built by analogy with a form of V₅Se₈, in space group C2/m, lies 7 meV per atom below the crystal.", "The Mn ions lie on a symmetry axis and, by a rough count from the net moment, may have their d level partly filled, and no run started from a Jahn–Teller distortion that alternates from ion to ion. So r²SCAN could have missed a gap that needs such a distortion, or an order of the orbitals or charges."]}, "run_times": {"this_property": ["r²SCAN single point with band energies, 14 runs (13 atoms, 384 k-points, spin-polarised): from 32 s (bands at 51 k-points) to 70 s (bands at 354 k-points) on 16 vCPUs (AMD EPYC), summing to 12 min.", "BoltzTraP2, band interpolation and Boltzmann transport, 5 runs (13 atoms, 13 bands): from 3 s (51 irreducible k-points) to 21 s (1,768 irreducible k-points) on 4 vCPUs (Intel Xeon), summing to 37 s.", "Together these used 3.2 vCPU-hours."]}}